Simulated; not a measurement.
{"formula": "La2C3", "space_group": "I-43d", "property": "electron–phonon coupling and superconductivity", "method": {"name": "An attempt at harmonic phonons and their coupling to the electrons by linear response in r²SCAN, without spin–orbit coupling", "program": "dft", "known_error": "In our tests, several metals that have been made had an imaginary phonon in PBEsol, and of the 48 that didn't, three had one in r²SCAN."}, "structure": {"cell": {"a": 8.835}, "sites": [["La", "16c", 0.0521, 0.0521, 0.0521], ["C", "24d", 0.3004, 0, 0.25]], "relaxed_in": "r²SCAN", "starting_structure": "a measured one from the Crystallography Open Database"}, "values": {"electron_phonon_coupling_lambda": null, "superconducting_temperature_K": null}, "measured": ["The measured superconducting critical temperature is about 13.4 K, with about 2% of the carbon missing, from the heat capacity, on a polycrystal (Kim et al., arXiv:cond-mat/0703279, 2007).", "The measured Sommerfeld coefficient is 10.6 mJ/K² per mole of formula units, with about 2% of the carbon missing, below 15 K, from the heat capacity, on a polycrystal (Kim et al., arXiv:cond-mat/0703279, 2007).", "A measured coefficient includes the enhancement of the electrons' mass by phonons and by spin fluctuations."], "ground_state": {"method": "r²SCAN", "program": "dft", "energy_above_hull_meV_per_atom": 14, "magnetic_order": "none"}, "notes_on_the_results": {"notes": ["No value is given. In r²SCAN it has an imaginary harmonic phonon, of 16.4i meV at q = (0.5, 0.5, 0) in the reciprocal axes of the cell that is given. The crystal may distort, or be held by its atoms' own motion, or the functional may be wrong. Over the two modes of that frequency, C has 99% of the atoms' mean square displacement. Of the mean square motion between C and its nearest neighbours (C), nearly all is across the bonds."]}, "run_times": {"this_property": ["r²SCAN single point, 2 runs (20 atoms): 8 s (3×3×3 k-mesh) and 28 s (7×7×7 k-mesh) on 4 vCPUs (AMD EPYC).", "r²SCAN relaxation (20 atoms, 5×5×5 k-mesh, 4 steps): 9 s on 16 vCPUs (AMD EPYC).", "r²SCAN DFPT electron–phonon coupling with its ground state, Boltzmann resistivity and Eliashberg equations, stopped early after an imaginary phonon (20 atoms, 4×4×4 k-mesh, 2×2×2 q-mesh): 73 s on 60 vCPUs (AMD EPYC).", "Together these used 78 vCPU-minutes."]}}